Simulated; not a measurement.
{"reaction": "BiI3 + H2O → BiI2(OH) + HI", "what": "Exchange of I in bismuth triiodide with H2O, in the gas", "ligands": {"OH": "hydroxo"}, "about": "Each species is calculated as one uncharged molecule in vacuum, in its lowest form found, whatever its form in a real solid, liquid or vapour. Molecules are chosen to fill series, and some have never been made.", "series": ["Exchange of I in MI3 with H2O, in the gas", "Exchange of X in BiX3 with H2O, in the gas"], "method": {"program": "The DFT code, in Gaussian basis sets, with all electrons and scalar relativity (X2C).", "structures": "Shapes, conformers and spins were searched with the learned potential OrbMol-v2. The lowest few of each spin were then relaxed in PBE0-D3(BJ), which also gave the harmonic vibrations. That used x2c-TZVPPall on C and H, and the energies' basis on other atoms.", "energies": "Single points on those structures, each with a search for lower electronic states, in x2c-TZVPPall (quadruple zeta from K on) with added diffuse functions, and with no counterpoise correction. Open shells are unrestricted, and so is a singlet where that lowers it. Each species has the spin that is lowest in ωB97M-V, which is the main method. ωB97M(2) is a double hybrid.", "CCSD(T)": "On restricted Hartree–Fock orbitals, in x2c-TZVPPall, plus MP2's change on going to x2c-QZVPPall with added diffuse functions. Hf to Hg instead have cc-pwCVTZ-PP and cc-pwCVQZ-PP, with core potentials. The valence is correlated, with any shells just under it, and the rest is frozen. It isn't extrapolated to a complete basis.", "thermal_terms": "An ideal gas at 1 bar, of rigid rotors with PBE0-D3(BJ)'s unscaled harmonic vibrations. The entropy of modes under about 100 cm⁻¹ is damped by Grimme's formula. Only one conformer counts, so entropies and free energies of floppy molecules are rough. All the methods share these terms, and the spin–orbit shift.", "charges_and_bond_orders": "Intrinsic charges and spin populations come from the DFT code's own form of intrinsic atomic orbitals, and bond orders are Wiberg–Mayer indices in similar orbitals.", "spin_orbit_coupling": "Its shift is that of self-consistent two-component PBE0, in a triple-zeta basis with spin–orbit core potentials on heavy atoms. A light degenerate radical has its first-order lowering instead, and a free F, Cl or Br atom has its hydride's shift plus that lowering (an atom's from the DFT code's built-in PBE atom)."}, "check_against_measurements": "This reaction counts as unchecked, as the check had too few cases like it. On 30 measured exchange enthalpies (nearly all the mean, per ligand, of replacing all of a centre's halides, methyls or hydrides with HF or water), ωB97M-V is off by a mean of 5 kJ/mol (11%), and passes the marks that were set beforehand.", "check_of_the_search": "Of 139 random reactions that were searched again, with 2.5 times the effort and other random starts, 0 of 263 species and 2 of 32 saddles came out over 4 kJ/mol lower. The largest fall in a barrier was 41 kJ/mol (13%). The reaction enthalpies moved by a mean of 0.1 kJ/mol (0.04%). That leaves out 1 whose repeat hadn't ended.", "products_less_reactants": {"enthalpy_at_298_K_kJ_per_mol": {"ωB97M-V": 92.7, "PBE0-D3(BJ)": 105.7, "r²SCAN-D4": 93.3, "ωB97M(2)": 95.4, "CCSD(T)": 98.3}, "agreement": "The 5 values agree on its sign. They span 13 kJ/mol, or 14% of ωB97M-V's.", "its_parts_kJ_per_mol": {"ωB97M-V electronic energy": 95.8, "spin–orbit shift": 8.5, "PBE0-D3(BJ) zero-point energy": -10.3, "heating to 298 K": -1.3}, "PBE0-D3(BJ)_entropy_at_298_K_J_per_mol_K": 15, "ωB97M-V_Gibbs_energy_at_1_bar_kJ_per_mol": {"298 K": 88, "500 K": 84, "700 K": 79}, "D3(BJ)_dispersion's_part_of_PBE0's_value_kJ_per_mol": 4.5}, "barrier": {"path": "One step, in the reactant's spin, in which one molecule of the co-reactant binds to the centre, and passes a hydrogen to the leaving ligand's donor atom. No other mechanism was searched, and one may be faster. Any complex of the two reactants isn't calculated here. Where a Lewis acid meets a base such as NH3 or H2O, the barrier from their complex can be higher by 100 kJ/mol or more.", "search": "It's the lowest found in 16 tries with the learned potential OrbMol-v2, refined in ωB97M-V. It was followed downhill to both sides in ωB97M-V too.", "check_against_measurements": "This kind of step is unchecked, as the check had no such case. A check on 9 measured activation energies (of β-hydride elimination from alkyls of B, Al and Ga, and of the decay of SiH4, Si2H6 and GeH4) missed its marks, as only 5 gave a saddle in PBE0. With ωB97M-V added for such saddles, 9 of the same cases give one, and ωB97M-V is off by a mean of 10 kJ/mol (6.3%), and most on Si2H6, whose saddle lies under its products. Its changes between like molecules are 83% off, and too few are clear for a verdict.", "notes": ["PBE0-D3(BJ) gave no saddle here that could be followed down to both sides, so for this barrier the structures and vibrations of the saddle and the reactants are ωB97M-V's.", "In enthalpy the saddle lies below the separate products, so parting those takes more than this barrier."], "from_the_separate_reactants_to_the_saddle_without_tunnelling": {"enthalpy_at_298_K_kJ_per_mol": {"ωB97M-V": 77.0, "PBE0-D3(BJ)": 75.4, "r²SCAN-D4": 62.7, "ωB97M(2)": 77.6, "CCSD(T)": 80.3}, "agreement": "The 5 values agree on its sign. They span 18 kJ/mol, or 23% of ωB97M-V's.", "its_parts_kJ_per_mol": {"ωB97M-V electronic energy": 82.4, "spin–orbit shift": 8.2, "ωB97M-V zero-point energy": -8.9, "heating to 298 K": -4.7}, "ωB97M-V_entropy_at_298_K_J_per_mol_K": -137, "ωB97M-V_Gibbs_energy_at_1_bar_kJ_per_mol": {"298 K": 118, "500 K": 147, "700 K": 175}, "D3(BJ)_dispersion's_part_of_PBE0's_value_kJ_per_mol": -6.9}, "saddle_in_ωB97M-V_with_PBE0's_charges_and_orders": {"imaginary_wavenumber_cm⁻¹": 484, "breaking": [{"bond": "O–H", "length_Å": 1.46, "order": 0.24}, {"bond": "Bi–I", "length_Å": 3.562, "order": 0.14}], "forming": [{"bond": "I–H", "length_Å": 1.738, "order": 0.71}, {"bond": "Bi–O", "length_Å": 2.117, "order": 0.62}], "moving_hydrogen's_intrinsic_charge_e": 0.17, "centre's_intrinsic_charge_e": 0.96, "atoms_Å": "Bi 0.000 0.000 0.000; I 0.751 -2.134 -1.636; I -0.518 3.462 0.657; I 2.202 -0.045 1.682; O 0.789 1.441 -1.336; H 0.376 2.612 -0.568; H 1.723 1.322 -1.544"}}, "rates": {"method": "Transition-state theory for this one path, with no tunnelling or recrossing, for a free precursor molecule in 100 Pa of the co-reactant. It's capped where the step or its reverse would outrun the collisions of hard spheres 5 Å across. Where the two bind by over about 90 kJ/mol, most of the precursor can be held as their complex, and reacts more slowly than this. It's the forward rate alone, in the high-pressure limit, so a small molecule at a reactor's pressure can be far slower, and a surface far faster. The rates aren't checked against measurements, and an error of 10 kJ/mol changes one 8-fold at 300 °C. The methods share their entropies, whose error can be tenfold too, and isn't in the spread.", "200 °C": {"log10_of_the_rate_per_s": {"ωB97M-V": -5.8, "PBE0-D3(BJ)": -5.6, "r²SCAN-D4": -4.2, "ωB97M(2)": -5.8, "CCSD(T)": -6.1}, "spread_across_methods_in_powers_of_ten": 1.9, "in_ωB97M-V": {"set_by": "the saddle", "ΔH_kJ_per_mol": 78, "log10_of_the_prefactor_of_exp(−ΔH/RT)_per_s": 2.8}}, "300 °C": {"log10_of_the_rate_per_s": {"ωB97M-V": -4.2, "PBE0-D3(BJ)": -4.1, "r²SCAN-D4": -2.9, "ωB97M(2)": -4.3, "CCSD(T)": -4.5}, "spread_across_methods_in_powers_of_ten": 1.6, "in_ωB97M-V": {"set_by": "the saddle", "ΔH_kJ_per_mol": 79, "log10_of_the_prefactor_of_exp(−ΔH/RT)_per_s": 2.9}}, "400 °C": {"log10_of_the_rate_per_s": {"ωB97M-V": -3.1, "PBE0-D3(BJ)": -3.0, "r²SCAN-D4": -2.0, "ωB97M(2)": -3.2, "CCSD(T)": -3.4}, "spread_across_methods_in_powers_of_ten": 1.4, "in_ωB97M-V": {"set_by": "the saddle", "ΔH_kJ_per_mol": 80, "log10_of_the_prefactor_of_exp(−ΔH/RT)_per_s": 3.1}}}, "species": [{"species": "BiI3", "name": "bismuth triiodide", "formula": "BiI3", "spin": "singlet", "starts_relaxed": {"by the learned potential": 16, "by DFT, until clearly higher": 3}, "in_PBE0-D3(BJ)": {"bonds_to_the_centre": [{"ligand": "I", "count": 3, "distances_Å": {"Bi–I": 2.794}, "bond_order": 0.95, "relaxed_force_constant_N_per_m": 135, "ligand's_intrinsic_charge_e": -0.22}], "angles_degrees": {"I–Bi–I": [100]}, "centre's_charge_e": {"intrinsic": 0.67, "Bader": 1.04}, "dipole_moment_D": 2.49, "highest_filled_level_eV": -7.61, "orbital_gap_eV": 4.62, "zero_point_energy_kJ_per_mol": 4.0, "entropy_at_298_K_J_per_mol_K": 396, "strongest_harmonic_infrared_bands_[cm⁻¹,km/mol]": [[170, 52]], "atoms_Å": "Bi 0.000 0.000 0.000; I 2.254 -1.475 -0.742; I 1.172 2.514 0.334; I -0.213 -0.781 2.674"}}, {"species": "H2O", "name": "water", "formula": "H2O", "smiles": "O", "spin": "singlet"}, {"species": "BiI2(OH)", "name": "hydroxodiiodobismuth", "formula": "HBiI2O", "spin": "singlet", "starts_relaxed": {"by the learned potential": 24, "by DFT, until clearly higher": 3}, "in_PBE0-D3(BJ)": {"bonds_to_the_centre": [{"ligand": "I", "count": 2, "distances_Å": {"Bi–I": 2.802}, "bond_order": 0.93, "relaxed_force_constant_N_per_m": 133, "ligand's_intrinsic_charge_e": -0.26}, {"ligand": "OH", "count": 1, "distances_Å": {"Bi–O": 2.045}, "bond_order": 0.79, "relaxed_force_constant_N_per_m": 287, "ligand's_intrinsic_charge_e": -0.46}], "angles_degrees": {"I–Bi–I": [98], "I–Bi–O": [98]}, "centre's_charge_e": {"intrinsic": 0.98, "Bader": 1.34}, "dipole_moment_D": 1.9, "highest_filled_level_eV": -7.54, "orbital_gap_eV": 5.02, "zero_point_energy_kJ_per_mol": 36.4, "entropy_at_298_K_J_per_mol_K": 393, "strongest_harmonic_infrared_bands_[cm⁻¹,km/mol]": [[172, 16], [192, 120], [571, 90], [844, 72], [3872, 70]], "atoms_Å": "Bi 0.000 0.000 0.000; I -1.303 -2.426 0.519; I -2.033 1.244 -1.471; O -0.340 0.911 1.798; H -1.263 0.888 2.065"}}, {"species": "HI", "name": "hydrogen iodide", "formula": "HI", "smiles": "I", "spin": "singlet"}], "run_times": ["search over shapes, conformers and spins, with the learned potential OrbMol-v2, 4 runs (2 to 5 atoms): 10 to 38 s each on 4 vCPUs (AMD EPYC).", "PBE0-D3(BJ) relaxations and vibrations, in the DFT code (4 atoms): 347 s on 8 vCPUs (AMD EPYC).", "single points in four functionals, with PBE0's charges and bond orders, in the DFT code, 3 runs (4 to 7 atoms): 96 to 172 s each on 8 vCPUs (AMD EPYC).", "PBE0-D3(BJ) relaxations and vibrations, in the DFT code, 3 runs (2 to 5 atoms): 7 to 801 s each on 4 vCPUs (AMD EPYC).", "single points in four functionals, with PBE0's charges and bond orders, in the DFT code, 4 runs (2 to 5 atoms): 8 to 224 s each on 4 vCPUs (AMD EPYC).", "PBE0 single points without and with spin–orbit coupling, in the DFT code, 6 runs (2 to 5 atoms): 3 to 20 s each on 4 vCPUs (AMD EPYC).", "CCSD(T) in a triple-zeta basis, and MP2 in a quadruple-zeta one, in the DFT code, 4 runs (4 to 7 atoms): 39 to 99 s each on 16 vCPUs (AMD EPYC, Intel Xeon).", "CCSD(T) in a triple-zeta basis, and MP2 in a quadruple-zeta one, in the DFT code, 3 runs (2 to 3 atoms): 3 to 4 s each on 4 vCPUs (AMD EPYC).", "search for the saddle point, with the learned potential OrbMol-v2 (7 atoms): 111 s on 4 vCPUs (AMD EPYC).", "PBE0-D3(BJ) saddle search and vibrations, in the DFT code (7 atoms): 1,490 s on 8 vCPUs (AMD EPYC).", "ωB97M-V saddle search, relaxations and vibrations, in the DFT code (7 atoms): 1,609 s on 16 vCPUs (AMD EPYC).", "PBE0 single points without and with spin–orbit coupling, in the DFT code (7 atoms): 11 s on 8 vCPUs (AMD EPYC)."]}